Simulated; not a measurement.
{"formula": "ZrPN3", "space_group": "C2/c", "property": "elastic stiffness", "method": {"name": "r²SCAN, from the stresses under strains of about 1% with the atoms relaxed, at 0 K", "program": "dft", "known_error": "In our tests of r²SCAN on semiconductors and insulators without moments, the bulk modulus was typically 6% from the measured one (167 crystals), and the shear modulus 4%, mostly too high (57)."}, "notes": ["The constants are the independent ones, in Voigt's notation, with x along a and y in the plane of a and b.", "The first three moduli are a polycrystal's, as Hill's means of Reuss's and Voigt's bounds, and they give the sound speeds and the Debye temperature. The hydrostatic bulk modulus is a single crystal's, in the limit of zero pressure. The minimum conductivity is Cahill's estimate of what vibrations alone would carry in the same solid fully disordered, at high temperature, and isn't the crystal's.", "An elastically stable crystal can still have unstable vibrations.", "The remaining notes are on the crystal's structure and ground state.", "The gap in r²SCAN is typically 20 to 30% too narrow, by our tests."], "values": {"bulk_modulus_GPa": 201, "shear_modulus_GPa": 111, "young_modulus_GPa": 282, "poisson_ratio": 0.27, "elastically_stable": true, "elastic_constants_GPa": {"C11": 383, "C12": 115, "C13": 108, "C22": 291, "C23": 154, "C33": 430, "C44": 148, "C55": 97.1, "C66": 112, "C15": 29.6, "C25": -10.3, "C35": 73.6, "C46": -12.4}, "density_g_per_cm3": 4.94, "hydrostatic_bulk_modulus_GPa": 196, "bulk_modulus_bounds_GPa": [196, 206], "shear_modulus_bounds_GPa": [103, 120], "universal_anisotropy_index": 0.88, "bulk_over_shear_modulus": 1.8, "young_moduli_along_x_y_z_GPa": [324, 201, 282], "linear_compressibilities_along_x_y_z_per_TPa": [1.74, 1.94, 1.43], "longitudinal_sound_speed_km_per_s": 8.41, "transverse_sound_speed_km_per_s": 4.75, "mean_sound_speed_km_per_s": 5.28, "debye_temperature_K": 706, "minimum_lattice_thermal_conductivity_W_per_m_K": 2.0}, "structure": {"cell": {"a": 9.821, "b": 8.862, "c": 5.261, "beta": 105.36}, "sites": [["Zr", "4e", 0, 0.1034, 0.25], ["Zr", "4e", 0, 0.6739, 0.25], ["P", "8f", 0.2097, 0.4079, 0.2533], ["N", "8f", 0.1211, 0.1043, 0.6561], ["N", "8f", 0.1285, 0.2578, 0.1343], ["N", "8f", 0.1435, 0.4698, 0.5002]], "relaxed_in": "r²SCAN", "starting_structure": "a calculated one from the Alexandria database"}, "ground_state": {"method": "r²SCAN", "program": "dft", "energy_above_hull_meV_per_atom": 0, "magnetic_order": "none"}, "run_times": {"this_property": ["r²SCAN relaxation in a fixed cell for the elastic constants, 9 runs (20 atoms, 90 k-points): from 7 s (2 steps) to 25 s (6 steps) on 16 vCPUs (AMD EPYC), summing to 2.4 min."]}}